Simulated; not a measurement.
{"formula": "Rb2Se3", "space_group": "Cmc2_1", "property": "Seebeck coefficient against doping and temperature", "of": {"carriers": "holes"}, "method": {"name": "Boltzmann equation at a constant relaxation time, on r²SCAN's bands with spin–orbit coupling and without rVV10", "program": "The DFT code and BoltzTraP2 26.3.1", "known_error": "In our tests on 18 doped crystals with gaps under 1 eV in r²SCAN, it missed 76 measured coefficients by 24 μV/K in the median, and nine in ten by under 100."}, "notes": ["BoltzTraP2 interpolated the bands from 243 k-points that symmetry leaves distinct, and misses further points near the edges by about 1 meV.", "Each mass is that of one parabolic band with as many holes and the same conductivity or Seebeck coefficient. Those are of the holes alone, and count the undoped crystal's own among them.", "The values without an axis are for grains of all orientations side by side.", "While one sign of carrier conducts, the coefficient depends on how the relaxation time changes with energy, and not on its length. The second set of values has scattering in proportion to the density of states, which in doped crystals missed measurements by more, nearly always falling short, and sometimes had the wrong sign.", "The highest power factor is sought among the dopings of 10¹⁷ to 10²¹ per cm³ that give the coefficient the carriers' own sign, and leave the Fermi level within 0.5 eV of the gap.", "Doping only moves the Fermi level in the static crystal's bands, which is crude at 10²¹ per cm³. Phonon drag and polarons are left out, and whether the crystal can be so doped or so heated isn't calculated."], "caution": "Some of these results are doubtful; see the notes after them.", "values": {"net_doping_per_cm3": [1e+18, 1e+19, 1e+20, 1e+21], "seebeck_coefficient_microvolt_per_K": {"300 K": [652, 454, 258, 80], "600 K": [720, 526, 329, 137], "900 K": [-338, 482, 365, 170]}, "seebeck_coefficient_with_scattering_by_density_of_states_microvolt_per_K": {"300 K": [593, 396, 206, 36], "600 K": [638, 480, 284, 94], "900 K": [-591, 54, 326, 141]}, "seebeck_coefficient_by_axis_microvolt_per_K": {"a": {"300 K": [642, 444, 247, 63], "600 K": [711, 520, 323, 136], "900 K": [-464, 432, 371, 182]}, "b": {"300 K": [669, 471, 276, 97], "600 K": [730, 533, 334, 135], "900 K": [137, 537, 359, 158]}, "c": {"300 K": [657, 459, 264, 88], "600 K": [725, 530, 332, 138], "900 K": [-204, 509, 362, 164]}}, "conductivity_over_relaxation_time_1e18_per_ohm_m_s": {"300 K": [0.011, 0.11, 1.0, 7.7], "600 K": [0.0068, 0.068, 0.66, 5.3], "900 K": [0.027, 0.049, 0.46, 3.9]}, "conductivity_over_relaxation_time_by_axis_1e18_per_ohm_m_s": {"a": {"300 K": [0.013, 0.13, 1.2, 8.1], "600 K": [0.0075, 0.075, 0.73, 5.6], "900 K": [0.046, 0.057, 0.5, 4.2]}, "b": {"300 K": [0.003, 0.03, 0.29, 2.6], "600 K": [0.0021, 0.021, 0.21, 1.7], "900 K": [0.0036, 0.015, 0.14, 1.2]}, "c": {"300 K": [0.017, 0.17, 1.6, 12], "600 K": [0.011, 0.11, 1.1, 8.7], "900 K": [0.03, 0.077, 0.73, 6.2]}}, "undoped_seebeck_coefficient_microvolt_per_K": {"600 K": -678, "900 K": -512}, "undoped_seebeck_coefficient_with_scattering_by_density_of_states_microvolt_per_K": {"600 K": -831, "900 K": -571}, "undoped_seebeck_coefficient_by_axis_microvolt_per_K": {"a": {"600 K": -771, "900 K": -562}, "b": {"600 K": -283, "900 K": -204}, "c": {"600 K": -561, "900 K": -450}}, "undoped_conductivity_over_relaxation_time_1e18_per_ohm_m_s": {"600 K": 0.001, "900 K": 0.041}, "undoped_conductivity_over_relaxation_time_by_axis_1e18_per_ohm_m_s": {"a": {"600 K": 0.0019, "900 K": 0.075}, "b": {"600 K": 0.00012, "900 K": 0.0039}, "c": {"600 K": 0.0011, "900 K": 0.043}}, "undoped_carriers_of_each_sign_per_cm3": {"600 K": 1.7e+16, "900 K": 7.7e+17}, "fermi_level_below_the_valence_band_top_eV": {"300 K": [-0.13, -0.07, -0.01, 0.08], "600 K": [-0.33, -0.22, -0.09, 0.04], "900 K": [-0.53, -0.38, -0.2, 0.0]}, "conductivity_mass_in_electron_masses": {"300 K": [2.6, 2.6, 2.7, 3.7], "600 K": [4.1, 4.1, 4.2, 5.3], "900 K": [6.1, 6.1, 6.2, 7.3]}, "seebeck_mass_in_electron_masses": {"300 K": [3.4, 3.4, 3.4, 2.8], "600 K": [3.0, 3.0, 3.0, 2.7], "900 K": [2.7, 2.7, 2.7, 2.4]}, "highest_power_factor_over_relaxation_time_1e10_W_per_m_K2_s": {"300 K": 8.4, "600 K": 11, "900 K": 11}, "doping_at_that_power_factor_per_cm3": {"300 K": 3e+20, "600 K": 5e+20, "900 K": 7e+20}, "seebeck_coefficient_at_that_power_factor_microvolt_per_K": {"300 K": 177, "600 K": 190, "900 K": 196}, "gap_of_these_bands_eV": 0.96}, "structure": {"cell": {"a": 7.766, "b": 10.853, "c": 7.838}, "sites": [["Rb", "4a", 0, 0.0802, 0], ["Rb", "4a", 0, 0.402, 0.2209], ["Se", "4a", 0, 0.2893, 0.6699], ["Se", "8b", 0.2411, 0.3377, 0.8473]], "relaxed_in": "r²SCAN+rVV10", "starting_structure": "a measured one from the Crystallography Open Database"}, "ground_state": {"method": "r²SCAN+rVV10", "program": "dft", "energy_above_hull_meV_per_atom": 0, "magnetic_order": "none"}, "notes_on_the_results": {"notes": ["The undoped crystal's own electrons and holes change the coefficient by 10 μV/K or more up to 10¹⁹ per cm³ at 900 K, and the second set's often at heavier doping and lower temperature too. Those values, of which some even have their sign reversed, hang on the gap, and on giving electrons and holes the same relaxation time. r²SCAN usually makes a gap too narrow. HSE06 gives these bands a gap of 1.55 eV.", "The bands have a gap of 0.96 eV, against a gap of 0.98 eV without spin–orbit coupling.", "Within 0.3 eV of their top, the valence bands have maxima at a point near k = (0.65, 0.02, 0) (2 valleys), at a point near k = (0.4, 0, 0) (2 valleys, 0.17 eV lower), at the zone-boundary point k = (0, 0, 0.5) (one valley, in one spin–orbit branch, 0.20 eV lower) and at the zone-boundary point k = (0, 1, 0.5) (one valley, in one spin–orbit branch, 0.23 eV lower). Here k is in the reciprocal axes of the conventional cell. Valleys with a barrier of under 15 meV between them count as one. Where the coupling parts the spins, a valley that is named for a point may lie beside it.", "The undoped values hang on the gap, and the coefficient above all on the assumption that electrons and holes have the same relaxation time. At 600 K they hold only for a perfect crystal, since a real one's defects can outnumber so few carriers. At 600 K the coefficient can be tens of μV/K off, since the sums count no state over 18 kT from the Fermi level. At 300 K the gap is too wide for the sums to give them.", "The remaining notes are on the crystal's structure and ground state.", "At its size, the gap in r²SCAN+rVV10 is typically 20 to 40% too narrow, by our tests, and can be under half the real one."]}, "run_times": {"this_property": ["r²SCAN single point, 2 runs (10 atoms): 8 s (32 k-points) and 18 s (128 k-points) on 4 vCPUs (AMD EPYC).", "r²SCAN single point with band energies (10 atoms, 72 k-points, bands at 76 k-points): 14 s on 16 vCPUs (AMD EPYC).", "r²SCAN single point with band energies, 2 runs (10 atoms, 72 k-points): 18 s (bands at 17 k-points) and 29 s (bands at 27 k-points) on 4 vCPUs (AMD EPYC).", "r²SCAN+SOC single point with band energies, 3 runs (10 atoms, 60 k-points): from 30 s (bands at 32 k-points) to 62 s (bands at 111 k-points) on 16 vCPUs, summing to 2.5 min.", "BoltzTraP2, band interpolation and Boltzmann transport (10 atoms, 14 bands, 243 irreducible k-points): 4 s on 4 vCPUs (Intel Xeon).", "BoltzTraP2, band interpolation and search for valleys (10 atoms, 14 bands, 243 irreducible k-points): 3 s on 4 vCPUs (Intel Xeon).", "Together these used 50 vCPU-minutes."]}}